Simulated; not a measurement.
{"formula": "MgCo5Ga4", "space_group": "P4/mmm", "property": "magnetic moments under pressure", "method": {"name": "r²SCAN, from cells of slightly less and more volume with the shape and atoms relaxed, at 0 K", "program": "dft", "known_error": "In our tests of r²SCAN on three strongly magnetic metals, the net moment's fall with pressure was within 12% of the measured one in two of them, but three times too small in YFe₂, and in 29 crystals whose d ln m/d ln V was 1 or more, another meta-GGA found no magnetic order in half, and typically differed by a factor of two in the rest."}, "notes": ["The remaining notes are on the crystal's structure and ground state.", "r²SCAN puts the magnetic metals Cr, Fe and Co too low in energy beside many of their compounds, so one that has been made can seem unstable, most of all where that element is among its competing phases.", "r²SCAN can give a metal moments that are too large, or that the real one lacks, and can choose the wrong order."], "caution": "The crystal's structure or ground state is in some doubt; see the notes after the results.", "values": {"log_moment_slope_with_log_volume": 4.03, "hydrostatic_bulk_modulus_GPa": 129}, "structure": {"cell": {"a": 2.91, "c": 14.324}, "sites": [["Mg", "1a", 0, 0, 0], ["Co", "1d", 0.5, 0.5, 0.5], ["Co", "2h", 0.5, 0.5, 0.1145], ["Co", "2h", 0.5, 0.5, 0.3058], ["Ga", "2g", 0, 0, 0.2043], ["Ga", "2g", 0, 0, 0.4018]], "relaxed_in": "r²SCAN", "starting_structure": "a calculated one from the Alexandria database"}, "ground_state": {"method": "r²SCAN", "program": "dft", "energy_above_hull_meV_per_atom": 60, "magnetic_order": "antiferromagnetic"}, "notes_on_the_results": {"notes": ["With 2% less and more volume (steps of 0.02 in ln V), and the shape and atoms relaxed, in the same magnetic order, the pressure changes by +2.71 and −2.44 GPa, which is a bulk modulus of 129 GPa. Each 1% of volume changes a by 0.33% and c by 0.33%.", "The integral of the spin density's size, which is 0.52 μB per atom, changes by −8.33% when squeezed and by +7.78% when stretched, so d ln m/d ln V is 4.03.", "The remaining notes are on the crystal's structure and ground state.", "In its magnetic order, a distortion strains the crystal by up to 2.0%, which is averaged out in the structure that is given."]}, "run_times": {"this_property": ["r²SCAN relaxation in a fixed cell, 6 runs (20 atoms, 360 k-points, spin-polarised): from 37 s (1 step) to 62 s (3 steps) on 16 vCPUs (AMD EPYC), summing to 5.4 min."]}}